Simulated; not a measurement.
{"title": "The residual resistivity of Rh (fcc) with Sn on sites of Rh, 2.9 for each 100 of all its sites", "composition, at.%": {"Rh": 97.1, "Sn": 2.9}, "the perfect crystal": "Rh (fcc), Fm-3m (225)", "series": ["The residual resistivity of Rh (fcc) with Sn on sites of Rh", "The residual resistivity of Rh (fcc) with defects, about 3 for each 100 of all the crystal's sites", "The residual resistivity of metals with Sn on sites of the host, about 3 for each 100 of all the crystal's sites"], "method": "The Kubo–Greenwood formula, summed by our own script on the levels and velocities of plane-wave PAW DFT in VASP 6.6.1, in r²SCAN, PBEsol and LDA, all on structures that PBEsol relaxed at 400 eV on 2×2×2 k-points. Each method has one self-consistent run on each cell, on 8 other inequivalent k-points, at 400 eV, with a Gaussian smearing of 0.1 eV and the PBE PAW datasets Rh and Sn. The runs have no spin, and no moments were tried. A periodic cell conducts perfectly by itself, so each one's conductivity, as a mean over directions, was summed with an added scattering rate η of 0.1 to 0.5 eV (a Lorentzian's half width), and fitted to 1/(ρ + aη) + cη. The result is the cells' mean ρ, and the extrapolation is our own. The atoms are at rest, so it leaves out phonons, as well as grain boundaries, surfaces, spin–orbit coupling and localisation beyond the cell.", "structures found by": "Three supercells of different shapes each had 208 Rh sites. In each, 6 random Rh atoms were replaced by Sn. Each cell was shaken and relaxed on the learned potential PET-MAD, and PBEsol then relaxed its atoms and its cell. The disorder is frozen in, and wasn't annealed. We didn't calculate whether the crystal would hold so much, or would hold it in this form, so a real film may instead have other defects, clusters or a second phase.", "our tests": "We compared about 680 of our results with about 3 defects for each 100 sites, in PBEsol, with the dilute limit by another method and program, which they needn't match exactly. In hosts with ample carriers, about 530 defects with no spin gave a median of 0.99 times that limit, with four fifths between 0.78 and 1.22 times, and all between 0.3 and 2.5. Another 70 weak scatterers, whose limit is under 5 µΩ·cm, gave 0.8 to 2.3 times, and 34 that were run with spin 0.2 to 1.9. In semimetals and other hosts with few carriers, 46 gave 0.1 to 3.3 times. That leaves out the cases that we call unresolved and ten whose guests lay in another place, and no larger amount was compared. The functionals share these errors, so their spread is no bound on them.", "lab check": "This method narrowly passed its lab check on crystals. r²SCAN (or PBEsol, for three with moments) was off by a factor of 1.32 on average, where our limit for passing is 1.35, against the measured residual resistivities of 21 crystals with 2 to 26% of vacancies or solutes. It gave 0.6 to 1.3 times the measured value, but 3.5 times for one nitride whose perfect crystal is unstable. It put in the right order all ten pairs that differ only in amount, and whose measured values differ by over 20%. None had interstitials or exchanged atoms, and none was of NiAl, TiN, Ru, Mo, Rh or Ir.", "results": {"r²SCAN": {"the residual resistivity, in µΩ·cm": 10.0, "the same from each cell alone, µΩ·cm": [9.5, 9.9, 10.7], "the same from η of 0.2 to 0.6 eV, µΩ·cm": 10.7, "the same for the perfect crystal, which should give zero, µΩ·cm": 0.3, "states at the Fermi level, per eV and atom": 1.2, "the perfect crystal's states there": 1.1}, "PBEsol": {"the residual resistivity, in µΩ·cm": 10.4, "the same from each cell alone, µΩ·cm": [9.6, 10.5, 10.9], "the same from η of 0.2 to 0.6 eV, µΩ·cm": 11.0, "the same for the perfect crystal, which should give zero, µΩ·cm": 0.3, "states at the Fermi level, per eV and atom": 1.2, "the perfect crystal's states there": 1.2}, "LDA": {"the residual resistivity, in µΩ·cm": 10.3, "the same from each cell alone, µΩ·cm": [9.6, 10.5, 10.9], "the same from η of 0.2 to 0.6 eV, µΩ·cm": 11.0, "the same for the perfect crystal, which should give zero, µΩ·cm": 0.3, "states at the Fermi level, per eV and atom": 1.2, "the perfect crystal's states there": 1.2}}, "the methods' range, as % of their mean": 4, "the resistivity over the number of defects for each 100 of all the sites, µΩ·cm": {"r²SCAN": 3.5, "PBEsol": 3.6, "LDA": 3.6}, "each element's rough share of the states at the Fermi level within the atoms' spheres, in r²SCAN, %": {"Rh": 100, "Sn": 0}, "the relaxed cells, in PBEsol": {"density, g/cm³": 12.6, "the perfect crystal's density, g/cm³": 12.7, "swelling over the perfect crystal with as many sites, % by volume (unsure by 0.5 points or more)": 1.2, "the largest principal strain of any cell against the perfect crystal, at equal volumes, % (unsure by up to 2 points)": 0.2, "rms move of the atoms from their sites, Å": 0.04, "shortest and typical distance from an atom of the first element to the nearest of the second, Å": {"Sn–Sn": [2.93, 4.2], "Sn–Rh": [2.63, 2.68], "Rh–Rh": [2.61, 2.65]}}, "the first cell": {"vectors, Å": [[3.789, -9.48, 9.482], [3.787, -7.589, -11.383], [13.249, 5.685, 0.003]], "atoms, Å": [["Rh", 17.07, -3.77, -9.47], ["Rh", 17.07, -5.71, -7.54], ["Rh", 17.04, -7.6, -5.68], ["Rh", 15.15, -11.37, -3.8], ["Rh", 17.04, -9.48, -3.79], ["Rh", 18.93, -7.6, -3.79], ["Rh", 15.16, -13.2, -1.87], ["Rh", 17.05, -11.37, -1.9], ["Rh", 18.93, -9.48, -1.89], ["Rh", 11.38, -5.68, -9.47], ["Rh", 13.22, -3.75, -9.48], ["Rh", 15.15, -1.9, -9.48], ["Rh", 9.51, -9.5, -7.53], ["Rh", 11.37, -7.59, -7.56], ["Rh", 13.22, -5.7, -7.55], ["Rh", 15.15, -3.78, -7.57], ["Rh", 9.47, -11.38, -5.68], ["Rh", 11.38, -9.49, -5.67], ["Rh", 13.25, -7.59, -5.68], ["Rh", 15.14, -5.7, -5.69], ["Rh", 17.02, -3.81, -5.66], ["Rh", 9.46, -13.26, -3.8], ["Rh", 11.35, -11.36, -3.79], ["Rh", 13.25, -9.48, -3.79], ["Rh", 15.14, -7.59, -3.79], ["Rh", 17.03, -5.7, -3.79], ["Rh", 9.41, -15.1, -1.9], ["Rh", 11.36, -13.27, -1.9], ["Rh", 13.25, -11.37, -1.9], ["Rh", 15.15, -9.48, -1.9], ["Rh", 17.04, -7.59, -1.89], ["Rh", 15.14, -11.34, 0.01], ["Rh", 17.05, -9.48, 0.0], ["Rh", 18.93, -7.58, 0.01], ["Rh", 5.66, -7.55, -9.46], ["Rh", 7.57, -5.63, -9.41], ["Rh", 9.48, -3.77, -9.47], ["Rh", 5.64, -9.49, -7.53], ["Rh", 7.58, -7.56, -7.55], ["Rh", 9.48, -5.68, -7.57], ["Rh", 11.36, -3.79, -7.58], ["Rh", 13.25, -1.9, -7.58], ["Rh", 15.14, 0.0, -7.59], ["Rh", 5.69, -11.39, -5.67], ["Rh", 7.58, -9.49, -5.69], ["Rh", 9.47, -7.59, -5.68], ["Rh", 11.35, -5.7, -5.67], ["Rh", 13.25, -3.8, -5.69], ["Rh", 15.14, -1.92, -5.7], ["Rh", 7.57, -11.38, -3.8], ["Rh", 9.47, -9.49, -3.79], ["Rh", 11.36, -7.59, -3.78], ["Rh", 13.25, -5.7, -3.79], ["Rh", 15.14, -3.8, -3.79], ["Rh", 7.56, -13.24, -1.9], ["Rh", 9.47, -11.38, -1.9], ["Rh", 11.36, -9.48, -1.89], ["Rh", 13.25, -7.59, -1.9], ["Rh", 15.14, -5.7, -1.9], ["Rh", 17.04, -3.8, -1.89], ["Rh", 7.56, -15.15, 0.0], ["Rh", 9.46, -13.26, 0.0], ["Rh", 11.36, -11.37, 0.0], ["Rh", 13.25, -9.48, 0.0], ["Rh", 15.14, -7.58, -0.01], ["Rh", 17.04, -5.7, -0.01], ["Rh", 13.26, -11.37, 1.9], ["Rh", 15.13, -9.48, 1.88], ["Rh", 17.03, -7.58, 1.89], ["Rh", 3.78, -7.59, -7.57], ["Rh", 5.69, -5.68, -7.59], ["Rh", 7.58, -3.77, -7.57], ["Rh", 5.68, -7.6, -5.69], ["Rh", 7.58, -5.68, -5.68], ["Rh", 9.47, -3.8, -5.69], ["Rh", 11.35, -1.9, -5.69], ["Rh", 13.21, 0.0, -5.72], ["Rh", 5.69, -9.5, -3.79], ["Rh", 7.58, -7.6, -3.8], ["Rh", 9.48, -5.7, -3.79], ["Rh", 11.34, -3.82, -3.79], ["Rh", 13.22, -1.94, -3.8], ["Rh", 5.68, -11.38, -1.9], ["Rh", 7.58, -9.49, -1.9], ["Rh", 9.46, -7.59, -1.9], ["Rh", 11.36, -5.7, -1.9], ["Rh", 13.25, -3.81, -1.9], ["Rh", 15.13, -1.94, -1.86], ["Rh", 7.57, -11.37, 0.0], ["Rh", 9.47, -9.49, 0.0], ["Rh", 11.36, -7.59, 0.0], ["Rh", 13.25, -5.7, 0.0], ["Rh", 15.14, -3.82, 0.01], ["Rh", 7.58, -13.27, 1.89], ["Rh", 9.47, -11.37, 1.89], ["Rh", 11.36, -9.47, 1.89], ["Rh", 13.25, -7.58, 1.89], ["Rh", 15.14, -5.69, 1.89], ["Rh", 17.03, -3.79, 1.89], ["Rh", 13.26, -9.48, 3.78], ["Rh", 15.15, -7.58, 3.77], ["Rh", 17.02, -5.69, 3.77], ["Rh", 3.83, -5.71, -5.75], ["Rh", 5.69, -3.8, -5.7], ["Rh", 7.6, -1.91, -5.73], ["Rh", 3.82, -7.62, -3.78], ["Rh", 5.69, -5.7, -3.8], ["Rh", 7.58, -3.81, -3.8], ["Rh", 9.46, -1.91, -3.8], ["Rh", 11.36, -0.01, -3.8], ["Rh", 13.2, 1.92, -3.8], ["Rh", 5.69, -7.6, -1.9], ["Rh", 7.59, -5.72, -1.9], ["Rh", 9.46, -3.8, -1.9], ["Rh", 11.36, -1.94, -1.91], ["Rh", 13.19, -0.03, -1.87], ["Rh", 5.68, -9.48, -0.01], ["Rh", 7.58, -7.6, -0.01], ["Rh", 9.47, -5.69, 0.0], ["Rh", 11.35, -3.81, 0.0], ["Rh", 13.24, -1.93, 0.0], ["Rh", 15.13, -0.03, 0.0], ["Rh", 5.68, -11.36, 1.88], ["Rh", 7.58, -9.48, 1.89], ["Rh", 9.47, -7.58, 1.89], ["Rh", 11.36, -5.69, 1.89], ["Rh", 13.25, -3.8, 1.9], ["Rh", 15.15, -1.93, 1.9], ["Rh", 7.58, -11.37, 3.78], ["Rh", 9.47, -9.48, 3.77], ["Rh", 11.36, -7.58, 3.79], ["Rh", 13.25, -5.69, 3.79], ["Rh", 15.14, -3.79, 3.79], ["Rh", 13.29, -7.58, 5.65], ["Rh", 15.14, -5.66, 5.69], ["Rh", 17.03, -3.79, 5.67], ["Rh", 5.68, -13.24, 3.74], ["Rh", 3.82, -3.83, -3.87], ["Rh", 5.74, -1.9, -3.86], ["Rh", 7.59, -0.03, -3.86], ["Rh", 3.82, -5.71, -1.88], ["Rh", 5.73, -3.85, -1.9], ["Rh", 7.58, -1.9, -1.91], ["Rh", 9.49, -0.04, -1.9], ["Rh", 11.34, 1.9, -1.9], ["Rh", 13.24, 3.79, -1.9], ["Rh", 3.79, -7.6, 0.0], ["Rh", 5.7, -5.71, 0.01], ["Rh", 7.58, -3.81, 0.0], ["Rh", 9.45, -1.91, 0.0], ["Rh", 11.34, -0.05, -0.01], ["Rh", 13.26, 1.88, -0.02], ["Rh", 5.68, -7.59, 1.89], ["Rh", 7.59, -5.71, 1.89], ["Rh", 9.47, -3.8, 1.89], ["Rh", 11.35, -1.91, 1.9], ["Rh", 13.26, -0.06, 1.9], ["Rh", 5.67, -9.48, 3.78], ["Rh", 7.56, -7.58, 3.76], ["Rh", 9.47, -5.68, 3.78], ["Rh", 11.36, -3.78, 3.78], ["Rh", 13.25, -1.91, 3.8], ["Rh", 15.14, -0.02, 3.81], ["Rh", 5.64, -11.39, 5.63], ["Rh", 7.57, -9.45, 5.64], ["Rh", 9.44, -7.57, 5.64], ["Rh", 11.36, -5.65, 5.65], ["Rh", 13.26, -3.79, 5.69], ["Rh", 15.14, -1.9, 5.69], ["Rh", 13.28, -5.64, 7.58], ["Rh", 15.16, -3.76, 7.58], ["Rh", 1.85, -3.82, -1.88], ["Rh", 5.68, -0.02, -1.94], ["Rh", 3.79, -3.89, 0.0], ["Rh", 5.7, -1.9, 0.01], ["Rh", 7.56, -0.04, 0.03], ["Rh", 9.46, 1.9, 0.0], ["Rh", 11.37, 3.83, -0.03], ["Rh", 3.78, -5.71, 1.91], ["Rh", 5.72, -3.85, 1.91], ["Rh", 7.56, -1.93, 1.92], ["Rh", 9.43, -0.04, 1.9], ["Rh", 3.79, -7.58, 3.79], ["Rh", 5.68, -5.7, 3.8], ["Rh", 7.58, -3.8, 3.8], ["Rh", 9.46, -1.9, 3.8], ["Rh", 11.35, -0.04, 3.84], ["Rh", 5.68, -7.58, 5.68], ["Rh", 7.57, -5.66, 5.66], ["Rh", 9.47, -3.79, 5.69], ["Rh", 11.36, -1.91, 5.71], ["Rh", 5.64, -9.45, 7.55], ["Rh", 7.58, -7.52, 7.52], ["Rh", 9.44, -5.64, 7.58], ["Rh", 1.89, -1.87, 0.01], ["Rh", 5.72, 1.98, 0.04], ["Rh", 1.84, -3.85, 1.9], ["Rh", 5.72, 0.02, 1.94], ["Rh", 3.78, -3.86, 3.86], ["Rh", 3.79, -5.71, 5.71], ["Rh", 3.78, -7.57, 7.58], ["Rh", 7.59, -17.06, -1.9], ["Sn", 15.13, -0.01, -3.8], ["Sn", 11.36, -7.58, 7.57], ["Sn", 3.79, -1.99, -1.99], ["Sn", 11.36, 1.89, 1.91], ["Sn", 3.79, 0.19, 0.0], ["Sn", 3.78, -1.99, 1.99]]}, "run_times": ["relaxations with the learned potential PET-MAD, and not DFT, 4 runs (208 atoms): 24 to 39 s each on 4 vCPUs (AMD EPYC, Intel Xeon).", "PBEsol relaxation, in VASP, 4 runs (208 atoms): 1,520 to 2,053 s each on 32 vCPUs (AMD EPYC, Intel Xeon).", "r²SCAN single point with optical matrix elements, in VASP, 6 runs (208 atoms): 2,583 to 5,315 s each on 32 vCPUs (AMD EPYC, Intel Xeon).", "PBEsol single point with optical matrix elements, in VASP, 6 runs (208 atoms): 1,540 to 5,668 s each on 32 vCPUs (AMD EPYC, Intel Xeon).", "LDA single point with optical matrix elements, in VASP, 6 runs (208 atoms): 1,987 to 4,978 s each on 32 vCPUs (AMD EPYC, Intel Xeon)."]}